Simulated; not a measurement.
{"formula": "Zn2TeS", "space_group": "Cm", "property": "point defect", "of": {"defect": "Te on Zn's site", "site": ["Zn", "2a", 0.2278, 0, 0.748]}, "method": {"name": "HSE06 supercell at one k-point, with the atoms held where r²SCAN left them after a search in PBEsol, and corrected for its size", "program": "VASP 6.6.1, with our DFT code for the band gap and the permittivities, and pydefect 0.10.1 for the correction"}, "notes": ["Only the nearest neighbours are listed, so longer bonds may be left out.", "The remaining notes are on the crystal's structure and ground state.", "The gap in r²SCAN is typically 20 to 30% too narrow, by our tests."], "caution": "Some of these results are doubtful; see the notes after them.", "structure": {"cell": {"a": 13.464, "b": 4.078, "c": 7.037, "beta": 100.39}, "sites": [["Zn", "2a", 0, 0, 0], ["Zn", "2a", 0.2278, 0, 0.748], ["Zn", "2a", 0.4718, 0, 0.4433], ["Zn", "2a", 0.7437, 0, 0.2031], ["Te", "2a", 0.4256, 0, 0.7915], ["Te", "2a", 0.6692, 0, 0.5256], ["S", "2a", 0.1784, 0, 0.0482], ["S", "2a", 0.921, 0, 0.275]], "relaxed_in": "r²SCAN", "starting_structure": "a calculated one from the Alexandria database"}, "values": {"host_band_gap_eV": 2.1, "stable_charges": [2, 1, 0, -1, -2], "transition_levels": [{"charges": "+2/+1", "above_valence_band_eV": 0.12, "below_conduction_band_eV": 1.98}, {"charges": "+1/0", "above_valence_band_eV": 0.7, "below_conduction_band_eV": 1.41}, {"charges": "0/-1", "above_valence_band_eV": 1.38, "below_conduction_band_eV": 0.72}, {"charges": "-1/-2", "above_valence_band_eV": 1.65, "below_conduction_band_eV": 0.45}]}, "ground_state": {"method": "r²SCAN", "program": "our DFT code", "energy_above_hull_meV_per_atom": 50, "magnetic_order": "none"}, "notes_on_the_results": {"notes": ["Charges from +4 to −2 were calculated, in a supercell of 48 atoms whose images lie 10.7 Å apart. There, at one mean-value k-point, away from Γ, VASP relaxed 29 defect structures with PBEsol, and then, with r²SCAN, the best at each charge that the defect held. A relaxation stops, often at its first step in the second functional, once it is predicted to gain under 4 meV more in the first or 8 meV in the second, and that gain is counted. One that runs out of steps may have up to 50 meV left. The size correction (after Kumagai and Oba) uses a static permittivity of 9.8 to 10.2 by axis. Of three sites it is on the one that is lowest at a charge of +4, by 0.17 and 0.67 eV in PBEsol. Its other charges were started only there, and on another site its levels may differ. Of the four sites that Zn has, only three were calculated.", "VASP then ran HSE06 on five of the defect's structures and on the perfect cell, with the atoms held. Those are the states that were stable in r²SCAN or might become so, and the hybrid hasn't tested any other charge. The valence-band top is the perfect cell's highest level, moved by r²SCAN's step from its k-point to the true top, and the gap of 2.1 eV is HSE06's by our DFT code. These values leave out spin–orbit coupling, which narrows the ground state's gap by 0.10 eV.", "As the Fermi level rises through the gap, the defect's charge goes from +2 to +1, then 0, then −1, then −2. (+2/+1) lies 0.12 eV above the valence-band top and 1.98 eV below the conduction-band bottom. (+1/0) lies 0.70 eV above the valence-band top and 1.41 eV below the conduction-band bottom. (0/−1) lies 1.38 eV above the valence-band top and 0.72 eV below the conduction-band bottom. (−1/−2) lies 1.65 eV above the valence-band top and 0.45 eV below the conduction-band bottom.", "Counting from the valence-band top, the study from r²SCAN's energies, in the same gap, has (+2/+1) at 0.07 eV; (+1/0) at 0.74 eV; (0/−1) at 1.21 eV; (−1/−2) at 1.68 eV.", "At a charge of +2, it has 3 Te at 2.79 to 2.84 Å and 1 S at 2.83 Å, where Zn had 1 S at 2.33 Å and 3 Te at 2.61 Å. At a charge of +1, with one unpaired electron and 85% of the atoms' spin on two Te, it has 3 Te at 2.76 to 3.26 Å and 1 S at 2.80 Å, where Zn had 1 S at 2.33 Å and 3 Te at 2.61 Å, and lies 0.6 Å off the site. At a charge of 0, it has 2 Te at 2.75 Å and 1 S at 2.79 Å, where Zn had 1 S at 2.33 Å and 3 Te at 2.61 Å (of which 1 Te is now 3.60 Å away), and lies 0.9 Å off the site. At a charge of −1, with one unpaired electron and 75% of the atoms' spin on two Te, it has 1 S at 2.45 Å, 1 Zn at 2.64 Å and 2 Te at 3.11 to 3.27 Å, where Zn had 1 S at 2.33 Å and 3 Te at 2.61 Å (of which 1 Te is now 3.57 Å away), and lies 1.3 Å off the site, and one S atom has moved 1.1 Å away from the defect's site. At a charge of −2, it has 1 S at 2.45 Å, 1 Zn at 2.57 Å and 1 Te at 3.12 Å, where Zn had 1 S at 2.33 Å and 3 Te at 2.61 Å (of which 2 Te are now 3.54 Å away), and lies 1.5 Å off the site, and one S atom has moved 1.3 Å away from the defect's site.", "That near the valence-band top, and at so high a charge, (+2/+1) may not lie in the gap at all, given the error of the correction for the cell's size."], "on_the_method": {"known_error": "This sort of defect wasn't checked systematically, but donors' levels deeper than 0.1 eV were 0.3 eV from measured ones on average, and anion vacancies' 0.5 eV."}}, "run_times": {"this_property": ["Our DFT code, r²SCAN single point (8 atoms, 60 k-points): 5 s on 4 vCPUs (Intel Xeon 6975P-C).", "Our DFT code, HSE06 single point with band energies (8 atoms, 64 k-points, bands at 1 k-point): 79 s on 16 vCPUs (AMD EPYC).", "Our DFT code, r²SCAN single point with band energies (8 atoms, 96 k-points, bands at 4 k-points): 18 s on 4 vCPUs (Intel Xeon Platinum 8488C).", "Our DFT code, r²SCAN DFPT Γ-point phonons, permittivity and Born charges with their ground state (8 atoms, 80 k-points, 640-point k-mesh for the density and further k-points of its own for the field's response): 95 s on 16 vCPUs (AMD EPYC).", "pydefect, finite-size charge corrections, 34 runs: 2 to 4 s each on 4 vCPUs, summing to 81 s.", "Its runs, timed or not, include those on the perfect crystal, and the semilocal search for the defect's structures."]}}